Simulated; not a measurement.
{"property": "hyperfine couplings of a paramagnetic defect, as ESR and ENDOR would see them", "host": "β-Si₃N₄", "formula": "Si3N4", "defect": "Fe on a site of Si", "symbol": "Fe_Si", "charge": -1, "spin_S": "5/2", "method": "Every coupling is calculated by DFT, and not measured, in the plane-wave PAW program VASP 6.6.1 (a patched build), with the tensors as in Szász, Hornos, Marsman and Gali (Phys. Rev. B 88, 075202). Each is under its method's name: the screened hybrid HSE06; DD-PBE0, an unscreened hybrid with a share of 1/ε∞ = 0.248 of exact exchange (with ε∞ from r²SCAN in our DFT code); the meta-GGA r²SCAN; or the GGA PBEsol. With less exact exchange a trapped carrier tends to spread further. The cell has 168 sites, on r²SCAN's lattice from our DFT code, with the Γ point alone, a cutoff of 400 eV and the PAW files Fe_pv, N and Si_GW. The starting structure and the spin came from an earlier search over sites, shapes and spins, in r²SCAN and HSE06 in our DFT code. HSE06 relaxed it at that spin, aiming at forces under 0.05 eV/Å. Each method was then made self-consistent at that one structure and spin, from HSE06's orbitals. The contact term includes VASP's perturbative term for the core's polarisation at Fe and N, which VASP finds with a GGA's potential in every method. It leaves out the frozen core's polarisation at Si. No zero-field splitting is given, since this method can't give one for spins on heavier atoms or on separate anions. The calculation is scalar-relativistic, with no spin–orbit coupling, and so has no g shift and no orbital term. It has no vibrations either. Nuclear spins, moments and abundances are from EasySpin's table, after Stone (IAEA INDC(NDS)-0658 and 0650).", "lab_check": "For transition-metal guests' own nuclei, the method missed its check against 28 measured couplings: HSE06's median error in a coupling's size was 39%, with 8 within 30%. DD-PBE0's was 39%, r²SCAN's 51% and PBEsol's 48%. Even the 16 d³ and d⁵ ions of V to Fe, which have little orbital moment, were all too small in size in HSE06, by 30 to 57%. The 5 d⁷ and d⁸ ions of Co, Ni and Cu, whose orbital term is left out, were all too large, by 15 to 216%. For nuclei other than transition-metal guests' own, the method passed its check against 73 measured couplings of 45 centres: HSE06's median error in a coupling's size was 7%, with 65 within 30%. DD-PBE0's was 7%, r²SCAN's 10% and PBEsol's 19%. HSE06's median error in 16 measured quadrupole couplings' sizes was 8%, and 58 of 71 centres had the point group of their source's model. Signs weren't checked, and many of the measured values were read from abstracts or from others' tables. Another 8 measured centres have no finished calculation.", "known_error": "In tests in HSE06 on a few centres, the largest coupling of the atom with the most spin changed by up to 7% in a cell twice as large (5 centres, in SiC, AlN, Si₃N₄ and HfO₂), by up to 3% with a higher cutoff and finer grids (9 centres), and by under 1% when relaxed further (10). In the first two of those tests, weaker couplings changed by up to 11% and 6%. All of those were at the Γ point. For five more centres in smaller cells of InGaZnO₄, In₂O₃ and ZnO, three of them at a mean-value point, the higher cutoff and finer grids changed none by over 4%. In narrower gaps the spin reaches further, and the errors are larger: for Se⁺ in Si, in PBEsol, 512 sites on a mesh changed the nearest Si's coupling by about 20%, and a weaker one by over a factor of two. Each PAW file was tested on a few small radicals or free ions, against all-electron X2C in PySCF in the same functional, with the coupling's operator by our own code. Each isotope below has VASP's error in a for the worst test with s-like spin, and for the worst with pure p or d spin, whose a comes from polarisation alone, where there was such a test. Those errors are percentages of the all-electron HSE06 value, and a positive one lies on the side away from zero. With p or d spin, much of r²SCAN's and PBEsol's difference from HSE06 in a is this error in the core's treatment, so b and the atoms' spins compare the functionals more fairly. The field gradients weren't tested in that way. Quadrupole couplings of B, Zn, Ga, Ge and In may be somewhat off. Searching 47 defects again, with three times the random moves, found a state that was over 0.1 eV lower at 5 of their 154 stable charges (3%), all in oxides.", "definitions": "Couplings are for H = S·A·I, with the state's whole spin S, and include the sign of the isotope's magnetic moment. The isotropic part a is the contact term. The axial part b is half of the dipolar principal value of largest size, so an axial tensor has a + 2b along its axis and a − b across it. At g = 2, 28.0 MHz splits a line by 1 mT. Vzz is the electric field gradient's principal value of largest size, and η is |Vxx − Vyy|/|Vzz|. In the methods other than HSE06, b and Vzz are from the principal values whose axes lie nearest to HSE06's. An atom's spin is the net spin, in electrons, of all the space that is nearer to it than to any other atom, so a vacancy's is shared among its neighbours. The parts by angular momentum are those within its PAW sphere, which misses much of a diffuse orbital and can take in some of a neighbour's. Places are in Å from the defect's middle. They and the axes are in the Cartesian frame of the primitive cell below. A small v is a vacancy.", "notes": ["Spin lies in the d shell of Fe. Except in high-spin d⁵ and octahedral d³, the missing orbital term can change its couplings by up to a factor of three, or even their sign."], "structure_in_HSE06": {"in_words": "One Fe lies on a 4-fold site of Si, with 4 N at 1.89 to 1.90 Å.", "atoms_as_element_x_y_z_spin": ["Fe 0.00 0.00 0.00 4.10", "N -0.03 0.99 -1.61 0.16", "N -0.03 0.99 1.61 0.16", "N 1.48 -1.18 0.00 0.18", "N -1.52 -1.14 0.00 0.17"]}, "spin_on_all_atoms_by_element": {"HSE06": {"Fe": 4.1, "N": 0.77, "Si": 0.13}, "DD-PBE0": {"Fe": 4.1, "N": 0.77, "Si": 0.13}, "r²SCAN": {"Fe": 3.96, "N": 0.89, "Si": 0.14}, "PBEsol": {"Fe": 3.78, "N": 1.03, "Si": 0.19}}, "isotopes": {"⁵⁷Fe": {"I": "1/2", "γ/2π_MHz/T": 1.379, "natural_abundance_percent": 2.119, "tests_on_radicals": {"with pure d spin": {"all_electron_a_in_HSE06_MHz": -40.0, "VASP's_error_percent": {"HSE06": -3, "r²SCAN": 23, "PBEsol": 2}}}}, "¹⁴N": {"I": "1", "γ/2π_MHz/T": 3.078, "Q_barn": 0.02044, "natural_abundance_percent": 99.632, "tests_on_radicals": {"with s-like spin": {"all_electron_a_in_HSE06_MHz": 127, "VASP's_error_percent": {"HSE06": 2, "r²SCAN": 13, "PBEsol": 5}}, "with pure p spin": {"all_electron_a_in_HSE06_MHz": 26.2, "VASP's_error_percent": {"HSE06": 6, "r²SCAN": 67, "PBEsol": 22}}, "VASP's_error_in_b_in_HSE06_percent": 3}}, "²⁹Si": {"I": "1/2", "γ/2π_MHz/T": -8.465, "natural_abundance_percent": 4.6832, "tests_on_radicals": {"with s-like spin": {"all_electron_a_in_HSE06_MHz": -416, "VASP's_error_percent": {"HSE06": 1, "r²SCAN": -5, "PBEsol": 2}}, "with pure p spin": {"all_electron_a_in_HSE06_MHz": -145, "VASP's_error_percent": {"HSE06": 3, "r²SCAN": -15, "PBEsol": 8}}, "VASP's_error_in_b_in_HSE06_percent": -1}}}, "about_the_shells": "No symmetry was imposed on the runs. The approximate point group has those of the crystal's operations that keep the nearby atoms within 0.07 Å (0.2 Å in a flexible network, if its bonds match), and the main spins and their couplings within 15%, in HSE06 or on a mesh if one was run. Spins and tensors are averaged over it, since the supercell and its k-point often have less symmetry than the defect. Where they split like nuclei by more than that, the group found is too low. A shell is the nuclei of one element that lie about as far from the defect's middle and whose principal values match within about 5% of the largest, by symmetry or by chance. Its values are their mean, and its place, neighbours and axis are those of one of them. Only the defect's own atoms, those with the most spin and the most strongly coupled are given, and none that lies nearly as close to the defect's image in the next cell. The values are for one frozen structure, whose spin can be gathered on fewer atoms than ESR finds. A real centre that hops or tunnels between like distortions shows their average, and one on another of the host's sites may differ.", "approximate_point_group": "Cs", "shells": [{"nucleus": "⁵⁷Fe", "count": 1, "role": "the defect's own and the one with the most spin in HSE06", "place_Å": "0.00 0.00 0.00", "neighbours": "4 N at 1.89 to 1.90 Å", "spin_on_each_atom": {"HSE06": 4.103, "DD-PBE0": 4.101, "r²SCAN": 3.964, "PBEsol": 3.782}, "spin_in_its_sphere_in_HSE06": {"s": 0.017, "p": 0.096, "d": 3.913}, "isotropic_a_MHz": {"HSE06": -15.1, "DD-PBE0": -15.3, "r²SCAN": -11.1, "PBEsol": -11.4}, "core's_part_of_a_in_HSE06_MHz": -27.1, "axial_b_MHz": {"HSE06": 0.23, "DD-PBE0": 0.23, "r²SCAN": 0.27, "PBEsol": 0.35}, "principal_values_in_HSE06_MHz": [-15.5, -15.2, -14.7], "axis_of_b_in_HSE06": "0.19 0.98 0.00"}, {"nucleus": "¹⁴N", "count": 1, "place_Å": "-1.52 -1.14 0.00", "from_the_nearest_atom_with_the_most_spin_Å": 1.9, "neighbours": "2 Si at 1.69 Å and 1 Fe at 1.90 Å", "spin_on_each_atom": {"HSE06": 0.17, "DD-PBE0": 0.17, "r²SCAN": 0.194, "PBEsol": 0.22}, "spin_in_its_sphere_in_HSE06": {"s": 0.011, "p": 0.099}, "isotropic_a_MHz": {"HSE06": 5.9, "DD-PBE0": 5.88, "r²SCAN": 6.89, "PBEsol": 5.11}, "core's_part_of_a_in_HSE06_MHz": -1.5, "axial_b_MHz": {"HSE06": -0.85, "DD-PBE0": -0.85, "r²SCAN": -0.93, "PBEsol": -0.96}, "principal_values_in_HSE06_MHz": [7.32, 6.18, 4.19], "axis_of_b_in_HSE06": "0.00 0.00 1.00", "quadrupole_coupling_eQVzz/h_MHz": {"HSE06": -1.42, "DD-PBE0": -1.42, "r²SCAN": -1.3, "PBEsol": -1.12}, "η_in_HSE06": 0.77}, {"nucleus": "¹⁴N", "count": 1, "place_Å": "1.48 -1.18 0.00", "from_the_nearest_atom_with_the_most_spin_Å": 1.9, "neighbours": "2 Si at 1.68 Å and 1 Fe at 1.90 Å", "spin_on_each_atom": {"HSE06": 0.177, "DD-PBE0": 0.177, "r²SCAN": 0.199, "PBEsol": 0.219}, "spin_in_its_sphere_in_HSE06": {"s": 0.01, "p": 0.105}, "isotropic_a_MHz": {"HSE06": 5.54, "DD-PBE0": 5.53, "r²SCAN": 6.46, "PBEsol": 4.75}, "core's_part_of_a_in_HSE06_MHz": -1.6, "axial_b_MHz": {"HSE06": -0.94, "DD-PBE0": -0.95, "r²SCAN": -1.02, "PBEsol": -1.02}, "principal_values_in_HSE06_MHz": [7.27, 5.71, 3.66], "quadrupole_coupling_eQVzz/h_MHz": {"HSE06": -1.29, "DD-PBE0": -1.3, "r²SCAN": -1.22, "PBEsol": -1.04}, "η_in_HSE06": 0.8}, {"nucleus": "¹⁴N", "count": 2, "place_Å": "-0.03 0.99 1.61", "from_the_nearest_atom_with_the_most_spin_Å": 1.89, "neighbours": "2 Si at 1.68 Å and 1 Fe at 1.89 Å", "spin_on_each_atom": {"HSE06": 0.161, "DD-PBE0": 0.161, "r²SCAN": 0.184, "PBEsol": 0.205}, "spin_in_its_sphere_in_HSE06": {"s": 0.007, "p": 0.091}, "isotropic_a_MHz": {"HSE06": 3.8, "DD-PBE0": 3.78, "r²SCAN": 4.76, "PBEsol": 3.04}, "core's_part_of_a_in_HSE06_MHz": -1.42, "axial_b_MHz": {"HSE06": -0.77, "DD-PBE0": -0.77, "r²SCAN": -0.84, "PBEsol": -0.84}, "principal_values_in_HSE06_MHz": [5.24, 3.89, 2.26], "quadrupole_coupling_eQVzz/h_MHz": {"HSE06": -1.23, "DD-PBE0": -1.23, "r²SCAN": -1.13, "PBEsol": -1.03}, "η_in_HSE06": 0.81}, {"nucleus": "²⁹Si", "count": 2, "place_Å": "-0.23 2.66 1.49", "from_the_nearest_atom_with_the_most_spin_Å": 3.05, "neighbours": "4 N at 1.68 to 1.75 Å", "spin_on_each_atom": {"HSE06": 0.014, "DD-PBE0": 0.014, "r²SCAN": 0.016, "PBEsol": 0.02}, "spin_in_its_sphere_in_HSE06": {"s": 0.002, "p": 0.004, "d": 0.005}, "isotropic_a_MHz": {"HSE06": -3.07, "DD-PBE0": -3.11, "r²SCAN": -3.67, "PBEsol": -4.75}, "axial_b_MHz": {"HSE06": -0.58, "DD-PBE0": -0.58, "r²SCAN": -0.58, "PBEsol": -0.6}, "principal_values_in_HSE06_MHz": [-4.23, -2.67, -2.31], "axis_of_b_in_HSE06": "-0.06 0.97 0.23"}, {"nucleus": "²⁹Si", "count": 3, "place_Å": "2.98 -0.43 0.00", "from_the_nearest_atom_with_the_most_spin_Å": 3.01, "neighbours": "4 N at 1.68 to 1.75 Å", "spin_on_each_atom": {"HSE06": 0.014, "DD-PBE0": 0.015, "r²SCAN": 0.016, "PBEsol": 0.021}, "spin_in_its_sphere_in_HSE06": {"s": 0.001, "p": 0.004, "d": 0.006}, "isotropic_a_MHz": {"HSE06": -2.33, "DD-PBE0": -2.36, "r²SCAN": -2.73, "PBEsol": -3.49}, "axial_b_MHz": {"HSE06": -0.53, "DD-PBE0": -0.53, "r²SCAN": -0.51, "PBEsol": -0.51}, "principal_values_in_HSE06_MHz": [-3.39, -2.0, -1.6], "axis_of_b_in_HSE06": "1.00 0.08 0.00"}, {"nucleus": "²⁹Si", "count": 2, "place_Å": "-2.25 -1.58 -1.45", "from_the_nearest_atom_with_the_most_spin_Å": 3.11, "neighbours": "4 N at 1.69 to 1.75 Å", "spin_on_each_atom": {"HSE06": 0.015, "DD-PBE0": 0.015, "r²SCAN": 0.016, "PBEsol": 0.021}, "spin_in_its_sphere_in_HSE06": {"s": 0.001, "p": 0.004, "d": 0.006}, "isotropic_a_MHz": {"HSE06": -2.1, "DD-PBE0": -2.13, "r²SCAN": -2.43, "PBEsol": -3.09}, "axial_b_MHz": {"HSE06": -0.52, "DD-PBE0": -0.52, "r²SCAN": -0.51, "PBEsol": -0.51}, "principal_values_in_HSE06_MHz": [-3.15, -1.82, -1.34], "axis_of_b_in_HSE06": "0.60 0.39 0.70"}, {"nucleus": "²⁹Si", "count": 1, "place_Å": "1.18 -2.84 0.00", "from_the_nearest_atom_with_the_most_spin_Å": 3.07, "neighbours": "4 N at 1.68 to 1.74 Å", "spin_on_each_atom": {"HSE06": 0.013, "DD-PBE0": 0.013, "r²SCAN": 0.015, "PBEsol": 0.019}, "spin_in_its_sphere_in_HSE06": {"s": 0.001, "p": 0.004, "d": 0.005}, "isotropic_a_MHz": {"HSE06": -1.17, "DD-PBE0": -1.2, "r²SCAN": -1.43, "PBEsol": -1.99}, "axial_b_MHz": {"HSE06": -0.5, "DD-PBE0": -0.5, "r²SCAN": -0.49, "PBEsol": -0.48}, "principal_values_in_HSE06_MHz": [-2.18, -0.79, -0.55], "axis_of_b_in_HSE06": "-0.11 0.99 0.00"}], "agreement_between_methods": {"about": "Each is against HSE06. The overlap is 1 − Σ|s − s′|/Σ(|s| + |s′|) over all atoms, and is 1 where their spins are the same. The counts and the mean are over the shells above that have a principal value of 5 MHz or more in HSE06, and the mean is of the changes' sizes, in the principal value whose axis lies nearest to that of HSE06's largest. DD-PBE0 has nearly HSE06's share of exact exchange in this host, so their agreement is little test.", "DD-PBE0": {"overlap_of_the_atoms'_spins": 1.0, "shells_with_the_same_sign_of_a": "4 of 4", "same_strongest_shell": true, "mean_change_in_the_largest_principal_value_percent": 0}, "r²SCAN": {"overlap_of_the_atoms'_spins": 0.97, "shells_with_the_same_sign_of_a": "4 of 4", "same_strongest_shell": true, "mean_change_in_the_largest_principal_value_percent": 18}, "PBEsol": {"overlap_of_the_atoms'_spins": 0.94, "shells_with_the_same_sign_of_a": "4 of 4", "same_strongest_shell": true, "mean_change_in_the_largest_principal_value_percent": 16}}, "host_crystal": {"space_group": "P6_3/m", "primitive_cell_Å": ["0.0000 0.0000 -2.9061", "3.8027 -6.5865 0.0000", "-7.6055 0.0000 0.0000"], "supercell_matrix": [[0, 2, 1], [0, 1, -1], [-4, -1, 0]], "nearest_image_Å": 13.2}, "run_times": ["a rough start in PBEsol or PBEsol+U, an HSE06 relaxation, and the couplings in HSE06 and then in the three other methods, in VASP (168 atoms): 2,972 s on 16 vCPUs (AMD EPYC)."]}